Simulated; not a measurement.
{"formula": "C10H20O4", "space_group": "P-1", "property": "electric field gradients and quadrupole couplings", "method": {"name": "r²SCAN+rVV10", "program": "dft", "known_error": "In our tests on 74 crystals, 83 quadrupole couplings of various elements lay typically 10% from the measured ones, and within 25% four times in five, though small ones can be far off."}, "notes": ["The gradients are for atoms at rest. Vzz is the tensor's principal value of largest size. A coupling is the size of eQVzz/h, for the isotope's tabulated quadrupole moment Q (Stone, IAEA, INDC(NDS)-0833, 2021). A site's number counts its element's sites in the structure's order.", "Our tests had no ²H. Where water or a CH₃, NH₃ or NH₄ group turns, a measured coupling is an average, and can be far smaller.", "The remaining notes are on the crystal's structure and ground state.", "In a crystal of molecules, the gap in r²SCAN+rVV10 was typically 35 to 45% narrower than by G₀W₀ in our tests."], "caution": "Some of these results are doubtful; see the notes after them.", "structure": {"cell": {"a": 5.669, "b": 5.923, "c": 17.741, "alpha": 82.4, "beta": 86.65, "gamma": 61.44}, "sites": [["C", "2i", 0.0006, 0.065, 0.3729], ["C", "2i", 0.0338, 0.3079, 0.3663], ["C", "2i", 0.0789, 0.391, 0.1572], ["C", "2i", 0.1164, 0.6321, 0.1463], ["C", "2i", 0.1548, 0.1247, 0.8501], ["C", "2i", 0.1527, 0.3393, 0.2886], ["C", "2i", 0.2395, 0.4554, 0.6251], ["C", "2i", 0.2287, 0.2783, 0.4276], ["C", "2i", 0.2512, 0.641, 0.0697], ["C", "2i", 0.2942, 0.6063, 0.2118], ["H", "2i", 0.078, 0.9631, 0.5709], ["H", "2i", 0.0686, 0.5914, 0.8834], ["H", "2i", 0.1234, 0.9566, 0.8493], ["H", "2i", 0.1392, 0.9187, 0.6699], ["H", "2i", 0.1394, 0.6208, 0.0251], ["H", "2i", 0.1915, 0.8922, 0.3658], ["H", "2i", 0.1509, 0.2502, 0.4838], ["H", "2i", 0.2216, 0.2785, 0.6309], ["H", "2i", 0.2565, 0.1466, 0.7977], ["H", "2i", 0.2705, 0.2194, 0.1478], ["H", "2i", 0.2554, 0.45, 0.4244], ["H", "2i", 0.2764, 0.0049, 0.9584], ["H", "2i", 0.3213, 0.4772, 0.5689], ["H", "2i", 0.308, 0.7839, 0.2133], ["H", "2i", 0.3524, 0.17, 0.2819], ["H", "2i", 0.3819, 0.4358, 0.6676], ["H", "2i", 0.4257, 0.1106, 0.4219], ["H", "2i", 0.4096, 0.8759, 0.0725], ["H", "2i", 0.4556, 0.4776, 0.0709], ["H", "2i", 0.4985, 0.4459, 0.2062], ["O", "2i", 0.0201, 0.6423, 0.769], ["O", "2i", 0.1833, 0.5632, 0.2827], ["O", "2i", 0.2539, 0.8803, 0.0491], ["O", "2i", 0.3263, 0.0829, 0.9118]], "relaxed_in": "r²SCAN+rVV10", "starting_structure": "a measured one from the Crystallography Open Database"}, "values": {"sites": {"C1": {"Vzz_1e21_V_per_m2": 0.59, "asymmetry": 0.19}, "C2": {"Vzz_1e21_V_per_m2": 0.44, "asymmetry": 0.17}, "C3": {"Vzz_1e21_V_per_m2": 3.64, "asymmetry": 0.2}, "C4": {"Vzz_1e21_V_per_m2": -0.157, "asymmetry": 0.45}, "C5": {"Vzz_1e21_V_per_m2": 4.01, "asymmetry": 0.27}, "C6": {"Vzz_1e21_V_per_m2": -3.69, "asymmetry": 0.83}, "C7": {"Vzz_1e21_V_per_m2": 0.64, "asymmetry": 0.41}, "C8": {"Vzz_1e21_V_per_m2": 0.59, "asymmetry": 0.34}, "C9": {"Vzz_1e21_V_per_m2": 3.71, "asymmetry": 0.2}, "C10": {"Vzz_1e21_V_per_m2": 3.58, "asymmetry": 0.22}, "H1": {"Vzz_1e21_V_per_m2": 2.81, "asymmetry": 0.03, "isotope": "2H", "quadrupole_coupling_size_MHz": 0.194, "highest_NQR_line_MHz": 0.147}, "H2": {"Vzz_1e21_V_per_m2": 2.71, "asymmetry": 0.09, "isotope": "2H", "quadrupole_coupling_size_MHz": 0.187, "highest_NQR_line_MHz": 0.144}, "H3": {"Vzz_1e21_V_per_m2": 2.68, "asymmetry": 0.09, "isotope": "2H", "quadrupole_coupling_size_MHz": 0.185, "highest_NQR_line_MHz": 0.143}, "H4": {"Vzz_1e21_V_per_m2": 2.82, "asymmetry": 0.03, "isotope": "2H", "quadrupole_coupling_size_MHz": 0.195, "highest_NQR_line_MHz": 0.147}, "H5": {"Vzz_1e21_V_per_m2": 2.66, "asymmetry": 0.08, "isotope": "2H", "quadrupole_coupling_size_MHz": 0.184, "highest_NQR_line_MHz": 0.141}, "H6": {"Vzz_1e21_V_per_m2": 2.79, "asymmetry": 0.03, "isotope": "2H", "quadrupole_coupling_size_MHz": 0.193, "highest_NQR_line_MHz": 0.146}, "H7": {"Vzz_1e21_V_per_m2": 2.82, "asymmetry": 0.03, "isotope": "2H", "quadrupole_coupling_size_MHz": 0.195, "highest_NQR_line_MHz": 0.147}, "H8": {"Vzz_1e21_V_per_m2": 2.81, "asymmetry": 0.02, "isotope": "2H", "quadrupole_coupling_size_MHz": 0.194, "highest_NQR_line_MHz": 0.147}, "H9": {"Vzz_1e21_V_per_m2": 2.69, "asymmetry": 0.08, "isotope": "2H", "quadrupole_coupling_size_MHz": 0.186, "highest_NQR_line_MHz": 0.143}, "H10": {"Vzz_1e21_V_per_m2": 2.55, "asymmetry": 0.07, "isotope": "2H", "quadrupole_coupling_size_MHz": 0.176, "highest_NQR_line_MHz": 0.135}, "H11": {"Vzz_1e21_V_per_m2": 2.81, "asymmetry": 0.02, "isotope": "2H", "quadrupole_coupling_size_MHz": 0.194, "highest_NQR_line_MHz": 0.147}, "H12": {"Vzz_1e21_V_per_m2": 3.08, "asymmetry": 0.18, "isotope": "2H", "quadrupole_coupling_size_MHz": 0.213, "highest_NQR_line_MHz": 0.169}, "H13": {"Vzz_1e21_V_per_m2": 2.8, "asymmetry": 0.03, "isotope": "2H", "quadrupole_coupling_size_MHz": 0.194, "highest_NQR_line_MHz": 0.147}, "H14": {"Vzz_1e21_V_per_m2": 2.68, "asymmetry": 0.07, "isotope": "2H", "quadrupole_coupling_size_MHz": 0.185, "highest_NQR_line_MHz": 0.142}, "H15": {"Vzz_1e21_V_per_m2": 2.42, "asymmetry": 0.02, "isotope": "2H", "quadrupole_coupling_size_MHz": 0.167, "highest_NQR_line_MHz": 0.126}, "H16": {"Vzz_1e21_V_per_m2": 2.81, "asymmetry": 0.03, "isotope": "2H", "quadrupole_coupling_size_MHz": 0.194, "highest_NQR_line_MHz": 0.147}, "H17": {"Vzz_1e21_V_per_m2": 2.79, "asymmetry": 0.03, "isotope": "2H", "quadrupole_coupling_size_MHz": 0.193, "highest_NQR_line_MHz": 0.146}, "H18": {"Vzz_1e21_V_per_m2": 3.12, "asymmetry": 0.17, "isotope": "2H", "quadrupole_coupling_size_MHz": 0.216, "highest_NQR_line_MHz": 0.171}, "H19": {"Vzz_1e21_V_per_m2": 2.64, "asymmetry": 0.07, "isotope": "2H", "quadrupole_coupling_size_MHz": 0.182, "highest_NQR_line_MHz": 0.14}, "H20": {"Vzz_1e21_V_per_m2": 2.54, "asymmetry": 0.08, "isotope": "2H", "quadrupole_coupling_size_MHz": 0.176, "highest_NQR_line_MHz": 0.135}, "O1": {"Vzz_1e21_V_per_m2": -17.9, "asymmetry": 0.94, "Vzz_axis": "at 90° to its shortest bond (to C)", "isotope": "17O", "quadrupole_coupling_size_MHz": 11.1, "highest_NQR_line_MHz": 2.97}, "O2": {"Vzz_1e21_V_per_m2": -17.8, "asymmetry": 0.97, "isotope": "17O", "quadrupole_coupling_size_MHz": 11.0, "highest_NQR_line_MHz": 2.93}, "O3": {"Vzz_1e21_V_per_m2": 15.5, "asymmetry": 0.99, "isotope": "17O", "quadrupole_coupling_size_MHz": 9.59, "highest_NQR_line_MHz": 2.54}, "O4": {"Vzz_1e21_V_per_m2": -16.0, "asymmetry": 0.91, "Vzz_axis": "at 90° to the line to its nearest atom, an H", "isotope": "17O", "quadrupole_coupling_size_MHz": 9.92, "highest_NQR_line_MHz": 2.66}}}, "ground_state": {"method": "r²SCAN+rVV10", "program": "dft", "energy_above_hull_meV_per_atom": 137, "magnetic_order": "none"}, "notes_on_the_results": {"notes": ["By Löwdin's projections, O1's p orbital along the axis of Vzz holds 1.88 electrons, and the two across it 1.43 each on average; O2's p orbital along the axis of Vzz holds 1.87 electrons, and the two across it 1.43 each on average; O4's p orbital along the axis of Vzz holds 1.92 electrons, and the two across it 1.50 each on average. These counts move charge from anions to cations, so they compare only between sites with like neighbours, and to about 0.03 electron. In our tests such counts followed large changes of a gradient, but not always those of about 10%.", "Where the asymmetry is near 1, Vzz's sign and axis say little.", "The remaining notes are on the crystal's structure and ground state.", "Its volume ends 8% smaller than in the measured structure from which it began. The calculation leaves out thermal and zero-point expansion."]}, "run_times": {"this_property": ["r²SCAN+rVV10 single point with electric field gradients (68 atoms, 84 k-points): 21 s on 16 vCPUs (Intel Xeon).", "r²SCAN+rVV10 single point (68 atoms, 84 k-points): 35 s on 16 vCPUs (Intel Xeon).", "Together these used 15 vCPU-minutes."]}}